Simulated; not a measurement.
{"formula": "ZnMn2O4", "space_group": "I4_1/amd", "property": "the electronic and static permittivities, Born charges and optical vibrations at Γ", "method": {"name": "the dielectric response, starting from the crystal as relaxed in PBEsol", "program": "our DFT code", "run_in": "PBEsol", "as_run": ["Our DFT code calculated the response to a field and the vibrations at Γ by perturbation theory in PBEsol, for the relaxed crystal, in its magnetic order and averaged over that order's domains."], "by_quantity": ["birefringence: PBEsol, of the electrons alone, at long wavelengths; in size", "refractive index: PBEsol, of the electrons alone, at long wavelengths"], "in_general": "Perturbation theory gives the electronic permittivity and, except in most magnets, the Born charges. Where it can't take the ground state's functional, another stands in. Harmonic vibrations give the ions' part. Against measurements, r²SCAN's electronic permittivity was typically 5% off (HSE06's 2%), at worst 31% high or 66% low, and the top frequency 3%. Across 120 crystals, r²SCAN's static permittivity was typically 4% off below 20, and 21% above. Our DFT code gives the electrons' response and force constants. A repeat uses VASP. Our own scripts take slopes where runs give only forces or Berry phases, impose symmetry and sum rules, find the modes, and apply Gonze and Lee's formulas.", "caveats": ["In our tests r²SCAN's ε∞ was 7% above measurement in GaAs, but 29% in Cu₂O, whose band edge has d states."]}, "notes": ["Our DFT code calculated the response to a field and the vibrations at Γ by perturbation theory in PBEsol, for the relaxed crystal, in its magnetic order and averaged over that order's domains."], "caution": "Some of these results are doubtful; see the notes after them.", "values": {"electronic_permittivity": 7.83, "static_permittivity": 15.1, "refractive_index": 2.798, "birefringence": 0.047, "lowest_optical_vibration_at_Γ_in_cm⁻¹": 120, "highest_vibration_at_Γ_without_the_longitudinal_shift_in_cm⁻¹": 655, "highest_vibration_at_Γ_with_the_longitudinal_shift_in_cm⁻¹": 672}, "structure": {"origin_choice": 2, "cell": {"a": 5.669, "c": 9.209}, "sites": [["Zn", "4a", 0, 0.75, 0.125], ["Mn", "8d", 0, 0, 0.5], ["O", "16h", 0, 0.0246, 0.2546]], "relaxed_in": "PBEsol", "starting_structure": "a measured one from the Crystallography Open Database"}, "notes_on_the_results": {"notes": ["Electronic permittivity ε∞, with the ions held: 7.92 in the plane of a and b and 7.66 along c, with a mean of 7.83. Well below the gap and above the vibrations, the mean gives a refractive index of 2.798, and the birefringence is 0.047, with the lower index for a field along c. In PBEsol, whose gaps are usually too narrow, the least direct gap is only 0.86 eV, so the index and the figures that follow from it may be too large. In our tests r²SCAN's ε∞ was 7% above measurement in GaAs, but 29% in Cu₂O, whose band edge has d states.", "Born charges in e, as means over directions: Zn +2.39, Mn +3.10 (principal values +2.03, +2.35 and +4.93), O −2.15 (principal values −2.72, −2.20 and −1.53).", "Static permittivity, with the ions free and the cell held: 14.9 in the plane of a and b and 15.5 along c, with a mean of 15.1. Of the 7.29 that the ions add to the mean, 3.05 comes from the vibration at 495 cm⁻¹ (kinetic energy 66% O and 34% Mn), 2.13 from that at 254 cm⁻¹ (69% O and 28% Mn) and 0.63 from that at 229 cm⁻¹ (47% O, 34% Mn and 19% Zn). The lowest vibration that adds 0.1 or more is at 120 cm⁻¹ (67% Mn, 18% O and 16% Zn), and adds 0.15. The polar vibrations' mean frequency, weighted by what each adds and taken over inverse squares, is 282 cm⁻¹.", "Optical vibrations at Γ, without the longitudinal shift, run from 120 to 655 cm⁻¹, and number 39. The lowest one's kinetic energy is 67% Mn, 18% O and 16% Zn, and the highest one's 100% O. With the field that a long polar wave brings, the highest frequency in any direction is 672 cm⁻¹, and that vibration's kinetic energy is 70% O and 28% Mn."], "on_the_method": {"caveats": ["In PBEsol, whose gaps are usually too narrow, the least direct gap is only 0.86 eV, so the index and the figures that follow from it may be too large."]}}, "run_times": {"this_calculation": ["Our DFT code, PBEsol DFPT Γ-point phonons, permittivity and Born charges with their ground state (14 atoms, 144 k-points, 8×8×8 k-mesh for the field's response in a reduced basis, spin-polarised): 6.8 min on 16 vCPUs (AMD EPYC)."]}}